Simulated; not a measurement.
{"film": "amorphous In–Zn oxide (In:Zn = 1:5)", "defect": "an oxygen vacancy", "method": "Plane-wave PAW DFT in VASP 6.6.1, with the potentials In_d, Ga_d_GW, Zn, O and H, at 450 eV, in a periodic amorphous cell of about 72 metal atoms, made self-consistent at the one k-point (¼, ¼, ¼). Each run begins with a rough one in PBEsol, which in a charged cell gives a BRMIX warning, as it starts from neutral atoms. Every run is a single point at a structure that r²SCAN relaxed in our DFT code, in a cell that a learned potential had quenched. A defect's structure is a minimum from a search about one site. It needn't be the lowest there, nor its charge the stable one. The cell has one defect for about 100 O, and a uniform background cancels any charge. Its O are matched to the perfect film's by the least movement, which also names any vacant site, and a distance from the defect is from the nearest of that site and its H. r²SCAN and LAK are meta-GGAs, and HSE06 is a screened hybrid. A quadrupole coupling, as NMR sees it, is C_Q = eQV_zz/h, where V_zz is the largest principal value in size of the electric field gradient at the nucleus, with the atoms at rest and no spin. η is that tensor's asymmetry, from 0 to 1, and near 1 the sign of C_Q means little. Q is 2.85783 for ²H, −25.58 for ¹⁷O, 772 for ¹¹⁵In, 107 for ⁷¹Ga and 122 for ⁶⁷Zn, in mb (Pyykkö, Mol. Phys. 116, 1328, 2018), the last good to 8%. The cores are frozen, so their polarisation is left out. The atoms described are any H, any hydroxyl's O, the nearest metal to any H on metal and, where electrons are trapped, the nearby metal or pair of metals whose spheres gain most s electrons in r²SCAN. Beside an H, those must also match the metals that hold the electrons in our DFT code. If that leaves no O or no metal, the most changed one is added, which is that within 4 Å whose 1s level the defect moves most, up or down. In, Ga and Zn count as bonded to O within 2.65, 2.35 and 2.5 Å, and to H within 2.45, 2.2 and 2.25, and H to O within 1.3.", "film's_making": "The film is modelled by 6 cubic, periodic and stoichiometric cells of 150 atoms, with no surface and no hydrogen of their own. A learned potential cooled each from a melt, at 30 K/ps from 1,900 to 700 K, at no pressure. Most compositions were cooled more slowly, but those like this one then tend to crystallise. 2 more of this film's cells were dropped for beginning to crystallise. r²SCAN relaxed the cells to zero pressure, though a cube keeps a shear stress of about 1 GPa, and aged them: it put a vacancy (neutral, and +2) or a proton at each O, or a hydride beside each metal atom, relaxed, undid that and relaxed again, and kept any form that was over 0.04 eV lower with no O–O or metal–metal bond. A wider search can still find lower ones. A sputtered or ALD film isn't made so, and its structure may differ.", "known_errors": "Against PySCF's r²SCAN with all electrons in 11 small molecules, the gradients at In, Ga and Zn were on average 10 to 12% too small with the usual potentials, and 2 to 4% with semicore ones, which free the next s and p shells. With either they were about 4% too small at O, and 3% too large at H. In four cells of amorphous InGaZnO₄, semicore potentials raised In's by 10%, Ga's by 9% and Zn's by 4%. No value here is corrected for that. In five defects' cells with the usual potentials, a cutoff of 600 eV or four k-points moved an element's in r²SCAN by under 1% on average. No larger cell was tried, and no second code has repeated a film.", "lab_check": "Against seven measured couplings of Zn, Ga and O in crystalline oxides and hydroxides, r²SCAN's median miss was 20%, which misses our bar of 15%, LAK's 20% and HSE06's 18%. r²SCAN's were 20 to 26% too small at three Ga, 43% at the one Zn, and up to 17% too large at three O. With semicore potentials, which we tried afterwards, its median miss was 18%. We found none at In or H, or in a film.", "series": "Quadrupole couplings: oxygen vacancies in amorphous In–Zn oxide (In:Zn = 1:5)", "cell": {"name": "cell 2, site 101", "atoms_with_no_defect": "In12 Zn60 O78", "side_Å": 12.24, "film's_density_g/cm³": 5.92}, "charge": "0", "metals_about_the_vacant_site_in_the_perfect_film": "In3Zn2", "atoms_within_4_Å_of_the_defect_or_described_below,_by_their_numbers_in_this_cell,_xyz_in_Å": "the vacant site: 0.00 0.00 0.00; In 9: -0.08 -1.17 -0.98; Zn 41: 0.65 1.47 -1.47; Zn 51: 0.46 1.90 1.18; O 117: -1.52 1.87 0.83; In 11: -2.36 -0.01 1.08; O 89: 0.28 -2.49 0.72; In 1: 0.70 -1.12 2.28; O 113: -2.26 -1.46 -0.46; O 139: 1.83 2.28 -0.19; O 75: 0.92 0.86 2.82; O 119: 1.87 -1.83 -1.79; O 133: -1.44 -0.92 2.69; O 87: 2.68 -1.24 1.52; Zn 35: 2.37 -2.56 0.11; O 86: -0.85 -1.37 -3.10; O 121: 1.51 0.85 -3.10; Zn 24: -2.25 2.58 -1.04; O 109: -0.63 2.80 -2.16; Zn 28: -2.65 -0.70 -2.40; O 73: -3.22 1.00 -1.74", "about_this_form": ["In r²SCAN this form's highest filled level lies 0.3 to 0.7 eV under the conduction edge. "], "nuclei": [{"nucleus": "¹⁷O of atom 117", "is": "the most changed O within 4 Å", "neighbours_(and_how_many_O_each_metal_has)": "Zn at 2.01 Å (4 O), Zn at 2.02 Å (4 O), In at 2.07 Å (4 O), Zn at 2.13 Å (5 O)", "from_the_defect_Å": 2.55, "in_the_perfect_film": "Zn at 1.94 Å (4 O), Zn at 1.97 Å (5 O), Zn at 2.10 Å (5 O), In at 2.12 Å (6 O)", "moved_from_there_Å": 0.26, "in_the_perfect_film_in_r²SCAN": {"C_Q_MHz": 1.91, "η": 0.36}, "C_Q_MHz": {"r²SCAN": -2.49, "LAK": -2.41, "HSE06": -2.69}, "η": {"r²SCAN": 0.99, "LAK": 0.92, "HSE06": 0.91}}, {"nucleus": "¹¹⁵In of atom 9", "is": "a metal with a share of the trapped electrons", "neighbours": "O at 2.19, 2.22, 2.26 and 2.26 Å; nearest metal Zn at 2.78 Å", "from_the_defect_Å": 1.53, "in_the_perfect_film": "O at 2.13, 2.15, 2.16, 2.20, 2.20 and 2.25 Å; nearest metal Zn at 2.99 Å", "moved_from_there_Å": 0.68, "s_electrons_gained_in_r²SCAN": 0.16, "in_the_perfect_film_in_r²SCAN": {"C_Q_MHz": 91, "η": 0.44}, "C_Q_MHz": {"r²SCAN": 84, "LAK": -97, "HSE06": -97}, "η": {"r²SCAN": 0.96, "LAK": 0.76, "HSE06": 0.84}}, {"nucleus": "⁶⁷Zn of atom 41", "is": "a metal with a share of the trapped electrons", "neighbours": "O at 1.92, 1.94 and 1.98 Å; nearest metal Zn at 2.69 Å", "from_the_defect_Å": 2.18, "in_the_perfect_film": "O at 1.93, 1.94, 2.03 and 2.04 Å; nearest metal Zn at 2.67 Å", "moved_from_there_Å": 0.2, "s_electrons_gained_in_r²SCAN": 0.06, "in_the_perfect_film_in_r²SCAN": {"C_Q_MHz": -15.6, "η": 0.41}, "C_Q_MHz": {"r²SCAN": 17.5, "LAK": 16.6, "HSE06": 16.7}, "η": {"r²SCAN": 0.83, "LAK": 0.88, "HSE06": 0.94}}], "other_atoms_within_4_Å": {"columns": "the atom (and its neighbours), its distance from the defect in Å, C_Q in MHz in the perfect film in r²SCAN, the same here in r²SCAN, LAK and HSE06, and η here in r²SCAN", "rows": ["Zn 51 (4 O, was 5 O) 2.28 9.4 13.1 13.4 13.3 0.36", "In 11 (4 O, was 6 O) 2.59 90 104 103 109 0.62", "O 89 (In2Zn2) 2.61 2.68 -2.75 -2.64 2.83 0.95", "In 1 (5 O, was 6 O) 2.63 146 -133 -133 -141 0.91", "O 113 (In3Zn) 2.73 2.78 3.84 3.63 3.99 0.46", "O 139 (Zn4) 2.93 3.44 3.56 3.27 3.67 0.84", "O 75 (In2Zn) 3.09 -4.52 4.89 4.54 5.13 0.91", "O 119 (In3Zn) 3.17 3.30 2.55 2.49 2.75 0.58", "O 133 (In2Zn2) 3.19 -2.36 -2.46 -2.29 -2.62 0.82", "O 87 (InZn3) 3.32 -1.38 1.29 1.21 1.34 0.96", "Zn 35 (5 O) 3.49 17.7 13.0 13.1 13.1 0.78", "O 86 (In3Zn2, was In2Zn2) 3.49 3.20 2.57 2.45 2.71 0.83", "O 121 (InZn3) 3.55 1.63 1.94 1.74 2.03 0.77", "Zn 24 (5 O) 3.58 -14.5 15.0 15.3 15.5 0.85", "O 109 (InZn3) 3.59 -2.51 -2.89 -2.67 -3.07 0.51", "Zn 28 (4 O, was 5 O) 3.64 22.2 26.7 27.3 27.1 0.67", "O 73 (Zn4, was InZn3) 3.79 -2.59 1.82 1.79 1.84 0.72"]}, "run_times": ["r²SCAN ground state, with core levels and field gradients, in VASP, 2 runs (149 to 150 atoms): 415 to 463 s each on 16 vCPUs (Intel Xeon).", "LAK ground state, with core levels and field gradients, in VASP (149 atoms): 361 s on 16 vCPUs (AMD EPYC).", "HSE06 ground state, with core levels and field gradients, in VASP (149 atoms): 1,624 s on 16 vCPUs (Intel Xeon)."]}